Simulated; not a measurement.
{"formula": "Mn2CoAl", "space_group": "F-43m", "property": "vacancy", "of": {"defect": "Mn vacancy", "site": ["Mn", "4a", 0, 0, 0], "charge": 0}, "method": {"name": "r²SCAN supercell, relaxed in a fixed cell", "program": "dft", "known_error": "In 25 pure metals the vacancy's energy was 0.3 eV from the measured one on average and up to 1.1 eV off; no alloy or metallic compound was checked, and of magnetic compounds only two oxides, whose O vacancies were 0.3 and 0.9 eV too high."}, "notes": ["It is in a ferrimagnetic supercell of 64 atoms that repeats every 10.1 Å.", "In the compound the chemical potential of Mn is at most its element's, and wherever it is lower, the vacancy costs less by as much.", "An element's sites are numbered in the order in which the structure lists them.", "The remaining notes are on the crystal's structure and ground state.", "A real form can lie above another if it is made at high pressure or temperature. DFT can also misrank two forms, as r²SCAN puts rutile above anatase, and hcp Co above bcc.", "r²SCAN puts the magnetic metals Cr, Fe and Co too low in energy beside many of their compounds, so one that has been made can seem unstable, most of all where that element is among its competing phases.", "r²SCAN can give a metal moments that are too large, or that the real one lacks, and can choose the wrong order.", "r²SCAN's large moments on Mn made several metals' volumes over 5% too large in our tests."], "caution": "The crystal's structure or ground state is in some doubt; see the notes after the results.", "structure": {"cell": {"a": 5.837}, "sites": [["Mn", "4a", 0, 0, 0], ["Mn", "4c", 0.25, 0.25, 0.25], ["Co", "4b", 0.5, 0.5, 0.5], ["Al", "4d", 0.75, 0.75, 0.75]], "relaxed_in": "r²SCAN", "starting_structure": "a calculated one from the Materials Project"}, "values": {"formation_energy_with_its_atom_put_in_its_element_eV": 0.88, "the_same_with_no_atom_moved_eV": 2.03, "element_as": "antiferromagnetic δ-Mn (space group Im-3m, lower in r²SCAN than its usual form)", "change_of_net_moment_muB": -0.6}, "ground_state": {"method": "r²SCAN", "program": "dft", "energy_above_hull_meV_per_atom": 29, "magnetic_order": "ferrimagnetic"}, "notes_on_the_results": {"notes": ["Of the sites that DFT relaxed, the cheapest is Mn1.", "Relaxing moves the nearest atoms: 4 Mn by 0.05 Å inwards on average; 4 Al by 0.34 Å inwards on average; 6 Co by 0.06 Å outwards on average. The distances that shorten by 0.4 Å or more, to under 3.6 Å, are 6 Al–Al from 4.13 to 3.57 Å.", "A learned potential (PET-OMat) gave DFT its first guess, and found no other low minimum by pushing the atoms around this vacancy. From the undistorted crystal, DFT reached the same energy. A further site was relaxed only with that potential, which puts Mn2 higher, though it can misrank them.", "The remaining notes are on the crystal's structure and ground state.", "The crystal lies 29 meV per atom above another structure of this formula, one from our own calculations in space group Fm-3m."]}, "run_times": {"this_property": ["The learned potential PET-OMat, relaxations of a supercell with a vacancy (63 atoms, 2 defect positions): 36 s on 16 vCPUs (Intel Xeon).", "r²SCAN relaxation in a fixed cell, 3 runs (3×3×3 k-mesh, spin-polarised): from 5.5 min (64 atoms, 4 steps) to 14 min (63 atoms, 6 steps) on 16 vCPUs, summing to 28 min.", "r²SCAN single point, 2 runs (4 atoms, spin-polarised): 4 s (432 k-points) and 16 s (3,456 k-points) on 4 vCPUs (AMD EPYC).", "r²SCAN single point, 2 runs (63 atoms, spin-polarised): 1.7 min (3×3×3 k-mesh) and 8.4 min (6×6×6 k-mesh) on 16 vCPUs (AMD EPYC).", "Together these used 10 vCPU-hours.", "Its runs, timed or not, include those on the perfect crystal, but not any shared ones behind its element's energy."]}}